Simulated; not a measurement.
{"pair": "Cl–Se", "atomic_numbers": [17, 34], "series": ["Short-range repulsion between Cl and another atom", "Short-range repulsion between Se and another atom"], "about": "The energy of two neutral atoms as they're pushed together, over that of the separate atoms in the same method. It sets how an ion scatters and slows in plasma etching, sputtering and implantation. Each value is that of the lowest electronic state found with the nuclei at rest. A real collision can be too fast to stay in that state, and can eject electrons, and in a solid the neighbours change the last few eV.", "method": "All-electron calculations in PySCF, spin-unrestricted, with scalar relativity (spin-free X2C), Gaussian nuclei, density fitting and no spin–orbit coupling. The basis is Dyall's uncontracted all-electron triple-zeta one, to which we added even-tempered diffuse functions, and d and f functions in its gaps. It has no counterpoise correction. Of the functionals, r²SCAN is the main one, and only ωB97M-V has a term for dispersion.", "search": "At each distance r²SCAN searched the spins and the numbers of filled σ, π, δ and φ orbitals, in the like double-zeta basis, with real orbitals and the symmetry C2v. It moved one electron at a time, tried the neighbouring distances' configurations and orbitals, and tried opposite spins on the two atoms. The other methods ranked up to twelve of its configurations within 2 eV of its lowest, in that basis. Its own lowest few and each of theirs were then run in the triple-zeta basis, where each method gives its lowest. They all start from r²SCAN's orbitals, so they can miss a state that it puts higher or lacks, as where Hartree–Fock would part the two spins further, or slide into another of the same symmetry. No solution's stability was tested, so one may be a saddle point, and too high. For each free atom, up to eight within 2 eV were run in every method. A d-block atom was also run from every high-spin filling of its s and d orbitals, and of their hybrids. Under about 100 eV, Hartree–Fock then made a like search of its own for the pair, and gives the lower of its two results. MP2 and CCSD(T) weren't run on that search's states.", "correlated_methods": "CCSD(T) is unrestricted MP2 in the triple-zeta basis, plus the difference between CCSD(T) and MP2 in the double-zeta one, without its highest empty orbitals. For the pair it's the lowest over the configurations that are lowest in r²SCAN, ωB97M-V or MP2. A run with an amplitude over 0.6 has broken down, and isn't counted, for the pair or for an atom. CCSD(T) also needs the same Hartree–Fock determinant in both bases. So under 100 eV it isn't given where a jump in the difference between their MP2 correlation energies suggests otherwise, as at about 0.2% of points. MP2 and CCSD(T) correlate the outer 23 of the 51 electrons, and are given only at distances where a gap still lies between those and the rest. In MP2 tests of four heavy pairs that freeze shallow shells, that raised the repulsion by up to 4% at 20 to 110 eV, and by up to 16% at a few eV.", "formulas": "ZBL, Kr–C and Molière aren't calculations of this pair. They're the general screened Coulomb formulas that simulators of sputtering and implantation use, with the last two on Firsov's screening length, as in SDTrimSP's manual (Mutzke et al., report IPP 2019-02).", "numerical_checks": "A sample of 89 pairs was searched again, about twice as widely. Atoms with open d shells are the hardest to search, and there is one such atom in 39 of those pairs, and two in 14. Of the sample's 1845 distances, the second search was over 0.05 eV lower at 5 (at worst by 0.08 eV, for Mg–La at 2.2 Å, or 4% of its energy of 2.11 eV), and the first at 4 (at worst by 0.12 eV, for Br–Zr at 2 Å, or 7.1% of its energy of -1.67 eV). At 24 test geometries of 12 pairs, a much finer grid, exact integrals on the same density, and dropping fewer nearly dependent functions each moved r²SCAN's repulsion by at most 0.004 eV, and at most 0.7%.", "lab_check": "This sort of pair hasn't been checked against measurements, which we have only for pairs of noble gases. Pairs of noble gases missed our check against 26 curves of 14 pairs, which were fitted to the scattering of fast beams between 1954 and 1974, and mostly come from one review (Leonas, Sov. Phys. Usp. 15, 266 (1973)). At the middles of those curves, from 0.4 to 78 eV, r²SCAN's closest approach is off by a mean 5.4% (the mark was 5%, the signed mean is +3.7% and the worst 13%), CCSD(T)'s by 5.4% and the ZBL formula's by 9.7%. In its changes between pairs, of a mean 0.61 Å, r²SCAN is off by 21% (the mark was a third), with the right sign in 219 of the 222 over 0.1 Å.", "free_atoms_in_r²SCAN": {"Cl": {"spin": 1, "highest_filled_level_eV": -8.44}, "Se": {"spin": 2, "highest_filled_level_eV": -5.98}}, "energies_eV": [{"distance_Å": 0.2, "r²SCAN": 10754.4, "LDA": 10733.1, "PBE0": 10750.7, "ωB97M-V": 10756.0, "Hartree–Fock": 10768.3, "ZBL": 10503.6, "Kr–C": 10509.1, "Molière": 10191.5}, {"distance_Å": 0.25, "r²SCAN": 6597.1, "LDA": 6580.3, "PBE0": 6594.4, "ωB97M-V": 6598.8, "Hartree–Fock": 6608.1, "ZBL": 6497.2, "Kr–C": 6571.9, "Molière": 6501.1}, {"distance_Å": 0.3, "r²SCAN": 4274.1, "LDA": 4260.6, "PBE0": 4272.0, "ωB97M-V": 4275.6, "Hartree–Fock": 4282.2, "ZBL": 4252.3, "Kr–C": 4348.3, "Molière": 4427.6}, {"distance_Å": 0.35, "r²SCAN": 2920.3, "LDA": 2908.7, "PBE0": 2918.5, "ωB97M-V": 2921.6, "Hartree–Fock": 2927.0, "ZBL": 2902.0, "Kr–C": 2994.2, "Molière": 3156.9}, {"distance_Å": 0.4, "r²SCAN": 2091.1, "LDA": 2080.8, "PBE0": 2089.6, "ωB97M-V": 2092.5, "Hartree–Fock": 2097.9, "MP2": 2096.0, "CCSD(T)": 2096.4, "ZBL": 2046.4, "Kr–C": 2124.9, "Molière": 2326.0}, {"distance_Å": 0.45, "r²SCAN": 1544.8, "LDA": 1535.4, "PBE0": 1543.9, "ωB97M-V": 1546.3, "Hartree–Fock": 1553.4, "MP2": 1550.6, "CCSD(T)": 1551.1, "ZBL": 1481.6, "Kr–C": 1544.8, "Molière": 1755.4}, {"distance_Å": 0.5, "r²SCAN": 1138.6, "LDA": 1131.1, "PBE0": 1138.0, "ωB97M-V": 1140.2, "Hartree–Fock": 1145.1, "MP2": 1142.4, "CCSD(T)": 1143.1, "ZBL": 1096.2, "Kr–C": 1145.5, "Molière": 1348.6}, {"distance_Å": 0.6, "r²SCAN": 626.4, "LDA": 621.2, "PBE0": 626.1, "ωB97M-V": 627.5, "Hartree–Fock": 630.3, "MP2": 627.5, "CCSD(T)": 628.0, "ZBL": 631.6, "Kr–C": 661.0, "Molière": 826.7}, {"distance_Å": 0.7, "r²SCAN": 373.4, "LDA": 369.4, "PBE0": 373.4, "ωB97M-V": 374.6, "Hartree–Fock": 377.2, "MP2": 374.1, "CCSD(T)": 374.6, "ZBL": 383.4, "Kr–C": 401.2, "Molière": 524.6}, {"distance_Å": 0.8, "r²SCAN": 238.5, "LDA": 235.0, "PBE0": 238.6, "ωB97M-V": 239.3, "Hartree–Fock": 242.3, "MP2": 238.8, "CCSD(T)": 239.4, "ZBL": 241.8, "Kr–C": 253.1, "Molière": 340.7}, {"distance_Å": 0.9, "r²SCAN": 157.2, "LDA": 154.2, "PBE0": 157.3, "ωB97M-V": 158.0, "Hartree–Fock": 161.4, "MP2": 157.5, "CCSD(T)": 158.2, "ZBL": 157.2, "Kr–C": 164.5, "Molière": 225.0}, {"distance_Å": 1.0, "r²SCAN": 104.0, "LDA": 101.3, "PBE0": 104.0, "ωB97M-V": 104.6, "Hartree–Fock": 107.9, "MP2": 104.2, "CCSD(T)": 104.8, "ZBL": 104.6, "Kr–C": 109.4, "Molière": 150.5}, {"distance_Å": 1.1, "r²SCAN": 67.43, "LDA": 65.04, "PBE0": 67.44, "ωB97M-V": 67.93, "Hartree–Fock": 71.0, "MP2": 67.53, "CCSD(T)": 68.15, "ZBL": 71.08, "Kr–C": 74.04, "Molière": 101.7}, {"distance_Å": 1.2, "r²SCAN": 42.48, "LDA": 40.41, "PBE0": 42.48, "ωB97M-V": 42.89, "Hartree–Fock": 45.62, "MP2": 42.53, "CCSD(T)": 43.08, "ZBL": 49.15, "Kr–C": 50.84, "Molière": 69.34}, {"distance_Å": 1.3, "r²SCAN": 25.79, "LDA": 24.01, "PBE0": 25.8, "ωB97M-V": 26.14, "Hartree–Fock": 28.56, "MP2": 25.84, "CCSD(T)": 26.32, "ZBL": 34.54, "Kr–C": 35.3, "Molière": 47.59}, {"distance_Å": 1.4, "r²SCAN": 14.83, "LDA": 13.29, "PBE0": 14.84, "ωB97M-V": 15.12, "Hartree–Fock": 17.31, "MP2": 14.89, "CCSD(T)": 15.31, "ZBL": 24.62, "Kr–C": 24.73, "Molière": 32.86}, {"distance_Å": 1.5, "r²SCAN": 7.748, "LDA": 6.373, "PBE0": 7.757, "ωB97M-V": 7.988, "Hartree–Fock": 9.993, "MP2": 7.821, "CCSD(T)": 8.18, "ZBL": 17.79, "Kr–C": 17.45, "Molière": 22.8}, {"distance_Å": 1.6, "r²SCAN": 3.233, "LDA": 1.985, "PBE0": 3.243, "ωB97M-V": 3.431, "Hartree–Fock": 5.314, "MP2": 3.326, "CCSD(T)": 3.634, "ZBL": 13.01, "Kr–C": 12.39, "Molière": 15.9}, {"distance_Å": 1.8, "r²SCAN": -1.282, "LDA": -2.368, "PBE0": -1.263, "ωB97M-V": -1.141, "Hartree–Fock": 0.6, "MP2": -1.138, "CCSD(T)": -0.921, "ZBL": 7.197, "Kr–C": 6.33, "Molière": 7.812}, {"distance_Å": 2.0, "r²SCAN": -2.724, "LDA": -3.719, "PBE0": -2.687, "ωB97M-V": -2.606, "Hartree–Fock": -0.932, "MP2": -2.523, "CCSD(T)": -2.385, "ZBL": 4.138, "Kr–C": 3.283, "Molière": 3.887}], "closest_approach": {"about": "The turning point of a head-on collision with that energy in the centre-of-mass frame, by interpolating each method's energies.", "values": [{"energy_eV": 1, "distance_Å": {"r²SCAN": 1.674, "LDA": 1.631, "PBE0": 1.674, "ωB97M-V": 1.68, "Hartree–Fock": 1.771, "MP2": 1.678, "CCSD(T)": 1.689, "ZBL": 2.569, "Kr–C": 2.37, "Molière": 2.397}, "formulas'_errors_in_%_of_r²SCAN's_distance": {"ZBL": 53.5, "Kr–C": 41.6, "Molière": 43.2}, "of_the_methods_but_Hartree–Fock": {"spread_in_%_of_r²SCAN's_distance": 3.4, "against_ZBL": "all stop the atoms closer together"}}, {"energy_eV": 3, "distance_Å": {"r²SCAN": 1.607, "LDA": 1.572, "PBE0": 1.607, "ωB97M-V": 1.613, "Hartree–Fock": 1.673, "MP2": 1.61, "CCSD(T)": 1.619, "ZBL": 2.122, "Kr–C": 2.028, "Molière": 2.075}, "formulas'_errors_in_%_of_r²SCAN's_distance": {"ZBL": 32.1, "Kr–C": 26.2, "Molière": 29.1}, "of_the_methods_but_Hartree–Fock": {"spread_in_%_of_r²SCAN's_distance": 2.9, "against_ZBL": "all stop the atoms closer together"}}, {"energy_eV": 10, "distance_Å": {"r²SCAN": 1.463, "LDA": 1.442, "PBE0": 1.463, "ωB97M-V": 1.467, "Hartree–Fock": 1.5, "MP2": 1.464, "CCSD(T)": 1.47, "ZBL": 1.687, "Kr–C": 1.663, "Molière": 1.73}, "formulas'_errors_in_%_of_r²SCAN's_distance": {"ZBL": 15.3, "Kr–C": 13.7, "Molière": 18.2}, "of_the_methods_but_Hartree–Fock": {"spread_in_%_of_r²SCAN's_distance": 1.9, "against_ZBL": "all stop the atoms closer together"}}, {"energy_eV": 30, "distance_Å": {"r²SCAN": 1.271, "LDA": 1.258, "PBE0": 1.271, "ωB97M-V": 1.273, "Hartree–Fock": 1.29, "MP2": 1.271, "CCSD(T)": 1.274, "ZBL": 1.341, "Kr–C": 1.345, "Molière": 1.425}, "formulas'_errors_in_%_of_r²SCAN's_distance": {"ZBL": 5.6, "Kr–C": 5.9, "Molière": 12.1}, "of_the_methods_but_Hartree–Fock": {"spread_in_%_of_r²SCAN's_distance": 1.2, "against_ZBL": "all stop the atoms closer together"}}, {"energy_eV": 100, "distance_Å": {"r²SCAN": 1.009, "LDA": 1.003, "PBE0": 1.009, "ωB97M-V": 1.011, "Hartree–Fock": 1.019, "MP2": 1.01, "CCSD(T)": 1.011, "ZBL": 1.011, "Kr–C": 1.023, "Molière": 1.104}, "formulas'_errors_in_%_of_r²SCAN's_distance": {"ZBL": 0.2, "Kr–C": 1.3, "Molière": 9.4}, "of_the_methods_but_Hartree–Fock": {"spread_in_%_of_r²SCAN's_distance": 0.8, "against_ZBL": "all stop the atoms closer together"}}, {"energy_eV": 300, "distance_Å": {"r²SCAN": 0.747, "LDA": 0.745, "PBE0": 0.748, "ωB97M-V": 0.748, "Hartree–Fock": 0.75, "MP2": 0.748, "CCSD(T)": 0.748, "ZBL": 0.752, "Kr–C": 0.762, "Molière": 0.83}, "formulas'_errors_in_%_of_r²SCAN's_distance": {"ZBL": 0.7, "Kr–C": 2.0, "Molière": 11.1}, "of_the_methods_but_Hartree–Fock": {"spread_in_%_of_r²SCAN's_distance": 0.5, "against_ZBL": "all stop the atoms closer together"}}, {"energy_eV": 1000, "distance_Å": {"r²SCAN": 0.521, "LDA": 0.52, "PBE0": 0.521, "ωB97M-V": 0.521, "Hartree–Fock": 0.522, "MP2": 0.522, "CCSD(T)": 0.522, "ZBL": 0.516, "Kr–C": 0.524, "Molière": 0.56}, "formulas'_errors_in_%_of_r²SCAN's_distance": {"ZBL": -1.0, "Kr–C": 0.5, "Molière": 7.5}, "of_the_methods_but_Hartree–Fock": {"spread_in_%_of_r²SCAN's_distance": 0.3, "against_ZBL": "all stop the atoms farther apart"}}, {"energy_eV": 3000, "distance_Å": {"r²SCAN": 0.3462, "LDA": 0.3457, "PBE0": 0.3461, "ωB97M-V": 0.3463, "Hartree–Fock": 0.3465, "ZBL": 0.3455, "Kr–C": 0.3497, "Molière": 0.358}, "formulas'_errors_in_%_of_r²SCAN's_distance": {"ZBL": -0.2, "Kr–C": 1.0, "Molière": 3.4}, "of_the_methods_but_Hartree–Fock": {"spread_in_%_of_r²SCAN's_distance": 0.2, "against_ZBL": "all stop the atoms farther apart"}}]}, "momentum_transfer_cross_section": {"about": "The classical scattering integral of 1 − cos θ over the impact area, at that energy in the centre-of-mass frame, by our own quadrature. A calculated curve counts only where it's positive, so the pair's attraction is left out. The nuclear stopping is the energy that the moving atom loses to one at rest, integrated over the impact area, and so is that area times half its loss in a head-on collision. It's for the elements' mean masses, and leaves out electronic stopping.", "values": [{"energy_eV": 100, "area_Å²": {"r²SCAN": 3.78, "LDA": 3.73, "PBE0": 3.78, "ωB97M-V": 3.79, "Hartree–Fock": 3.85, "MP2": 3.78, "CCSD(T)": 3.79, "ZBL": 3.83, "Kr–C": 3.91, "Molière": 4.5}, "formulas'_errors_in_%_of_r²SCAN's_area": {"ZBL": 1.4, "Kr–C": 3.5, "Molière": 19.2}, "nuclear_stopping": {"Cl on Se": {"energy_in_the_laboratory_eV": 145, "eV_Å²": {"r²SCAN": 234.0, "ZBL": 237.0}}, "Se on Cl": {"energy_in_the_laboratory_eV": 323, "eV_Å²": {"r²SCAN": 522.0, "ZBL": 529.0}}}}, {"energy_eV": 300, "area_Å²": {"r²SCAN": 2.21, "LDA": 2.19, "PBE0": 2.21, "ωB97M-V": 2.22, "Hartree–Fock": 2.24, "MP2": 2.22, "CCSD(T)": 2.22, "ZBL": 2.19, "Kr–C": 2.25, "Molière": 2.66}, "formulas'_errors_in_%_of_r²SCAN's_area": {"ZBL": -1.0, "Kr–C": 1.6, "Molière": 20.3}, "nuclear_stopping": {"Cl on Se": {"energy_in_the_laboratory_eV": 435, "eV_Å²": {"r²SCAN": 411.0, "ZBL": 407.0}}, "Se on Cl": {"energy_in_the_laboratory_eV": 968, "eV_Å²": {"r²SCAN": 917.0, "ZBL": 907.0}}}}, {"energy_eV": 1000, "area_Å²": {"r²SCAN": 1.08, "LDA": 1.08, "PBE0": 1.08, "ωB97M-V": 1.08, "Hartree–Fock": 1.09, "MP2": 1.08, "CCSD(T)": 1.08, "ZBL": 1.08, "Kr–C": 1.11, "Molière": 1.3}, "formulas'_errors_in_%_of_r²SCAN's_area": {"ZBL": -0.4, "Kr–C": 2.6, "Molière": 20.3}, "nuclear_stopping": {"Cl on Se": {"energy_in_the_laboratory_eV": 1449, "eV_Å²": {"r²SCAN": 671.0, "ZBL": 668.0}}, "Se on Cl": {"energy_in_the_laboratory_eV": 3228, "eV_Å²": {"r²SCAN": 1490.0, "ZBL": 1490.0}}}}, {"energy_eV": 3000, "area_Å²": {"r²SCAN": 0.52, "LDA": 0.518, "PBE0": 0.519, "ωB97M-V": 0.52, "Hartree–Fock": 0.521, "ZBL": 0.51, "Kr–C": 0.525, "Molière": 0.577}, "formulas'_errors_in_%_of_r²SCAN's_area": {"ZBL": -1.9, "Kr–C": 1.0, "Molière": 11.0}, "nuclear_stopping": {"Cl on Se": {"energy_in_the_laboratory_eV": 4347, "eV_Å²": {"r²SCAN": 966.0, "ZBL": 948.0}}, "Se on Cl": {"energy_in_the_laboratory_eV": 9683, "eV_Å²": {"r²SCAN": 2150.0, "ZBL": 2110.0}}}}]}, "electronic_states": {"about": "In r²SCAN. The screening is the energy as a share of the bare nuclei's repulsion. The spin is the excess of electrons with one spin over those with the other, or 2S. Where S² is well over S(S + 1), the determinant mixes several spin states, and its spin needn't be the true ground state's. Other methods' spins are given where their lowest configuration's differs. A dipole is positive if the second atom's end is. The next configuration's energy is over the lowest's, and is given only where one that was run lies within 1 eV. It has to differ in its numbers of σ, π, δ or φ electrons, or of doubly filled orbitals.", "values": [{"distance_Å": 0.2, "screening": 0.258, "electrons": "21 σ, 22 π, 8 δ", "spin": 3, "S²": 3.76, "highest_filled_level_eV": -4.11, "dipole_D": -0.36, "next_configuration_eV": 0.11, "starts_tried": 27}, {"distance_Å": 0.25, "screening": 0.198, "electrons": "21 σ, 24 π, 6 δ", "spin": 3, "S²": 3.75, "highest_filled_level_eV": -4.7, "dipole_D": -2.13, "starts_tried": 19}, {"distance_Å": 0.3, "screening": 0.154, "electrons": "21 σ, 24 π, 6 δ", "spin": 3, "S²": 3.75, "highest_filled_level_eV": -4.56, "dipole_D": -3.59, "spin_in_other_methods": {"ωB97M-V": 1, "Hartree–Fock": 1}, "next_configuration_eV": 0.21, "starts_tried": 20}, {"distance_Å": 0.35, "screening": 0.123, "electrons": "22 σ, 23 π, 6 δ", "spin": 3, "S²": 3.76, "highest_filled_level_eV": -4.7, "dipole_D": -2.46, "spin_in_other_methods": {"LDA": 1, "ωB97M-V": 1}, "next_configuration_eV": 0.13, "starts_tried": 18}, {"distance_Å": 0.4, "screening": 0.1, "electrons": "22 σ, 23 π, 6 δ", "spin": 3, "S²": 3.76, "highest_filled_level_eV": -3.66, "dipole_D": -2.68, "starts_tried": 19}, {"distance_Å": 0.45, "screening": 0.0835, "electrons": "22 σ, 23 π, 6 δ", "spin": 3, "S²": 3.76, "highest_filled_level_eV": -2.83, "dipole_D": -3.13, "next_configuration_eV": 0.45, "starts_tried": 17}, {"distance_Å": 0.5, "screening": 0.0684, "electrons": "23 σ, 22 π, 6 δ", "spin": 5, "S²": 8.75, "highest_filled_level_eV": -3.22, "dipole_D": -0.22, "next_configuration_eV": 0.86, "starts_tried": 21}, {"distance_Å": 0.6, "screening": 0.0452, "electrons": "24 σ, 22 π, 5 δ", "spin": 3, "S²": 3.76, "highest_filled_level_eV": -3.93, "dipole_D": -0.43, "next_configuration_eV": 0.78, "starts_tried": 18}, {"distance_Å": 0.7, "screening": 0.0314, "electrons": "24 σ, 22 π, 5 δ", "spin": 3, "S²": 3.76, "highest_filled_level_eV": -3.36, "dipole_D": -0.26, "starts_tried": 20}, {"distance_Å": 0.8, "screening": 0.0229, "electrons": "24 σ, 22 π, 5 δ", "spin": 3, "S²": 3.76, "highest_filled_level_eV": -2.57, "dipole_D": -0.21, "spin_in_other_methods": {"LDA": 1, "PBE0": 1, "ωB97M-V": 1, "MP2": 1, "CCSD(T)": 1}, "next_configuration_eV": 0.04, "starts_tried": 17}, {"distance_Å": 0.9, "screening": 0.017, "electrons": "24 σ, 23 π, 4 δ", "spin": 1, "S²": 0.76, "highest_filled_level_eV": -2.99, "dipole_D": -1.02, "starts_tried": 14}, {"distance_Å": 1.0, "screening": 0.0125, "electrons": "24 σ, 23 π, 4 δ", "spin": 1, "S²": 0.76, "highest_filled_level_eV": -3.09, "dipole_D": -1.22, "starts_tried": 14}, {"distance_Å": 1.1, "screening": 0.00891, "electrons": "24 σ, 23 π, 4 δ", "spin": 1, "S²": 0.76, "highest_filled_level_eV": -3.23, "dipole_D": -1.37, "starts_tried": 9}, {"distance_Å": 1.2, "screening": 0.00612, "electrons": "24 σ, 23 π, 4 δ", "spin": 1, "S²": 0.76, "highest_filled_level_eV": -3.44, "dipole_D": -1.43, "starts_tried": 8}, {"distance_Å": 1.3, "screening": 0.00403, "electrons": "24 σ, 23 π, 4 δ", "spin": 1, "S²": 0.76, "highest_filled_level_eV": -3.69, "dipole_D": -1.41, "starts_tried": 6}, {"distance_Å": 1.4, "screening": 0.0025, "electrons": "24 σ, 23 π, 4 δ", "spin": 1, "S²": 0.76, "highest_filled_level_eV": -3.97, "dipole_D": -1.32, "starts_tried": 5}, {"distance_Å": 1.5, "screening": 0.0014, "electrons": "24 σ, 23 π, 4 δ", "spin": 1, "S²": 0.76, "highest_filled_level_eV": -4.26, "dipole_D": -1.18, "starts_tried": 5}, {"distance_Å": 1.6, "screening": 0.000621, "electrons": "24 σ, 23 π, 4 δ", "spin": 1, "S²": 0.76, "highest_filled_level_eV": -4.55, "dipole_D": -0.97, "starts_tried": 5}, {"distance_Å": 1.8, "screening": -0.000277, "electrons": "24 σ, 23 π, 4 δ", "spin": 1, "S²": 0.75, "highest_filled_level_eV": -5.11, "dipole_D": -0.45, "starts_tried": 5}, {"distance_Å": 2.0, "screening": -0.000655, "electrons": "24 σ, 23 π, 4 δ", "spin": 1, "S²": 0.75, "highest_filled_level_eV": -5.6, "dipole_D": 0.18, "starts_tried": 8}]}, "convergence_with_the_basis": [{"distance_Å": 0.35, "r²SCAN_eV": {"double_zeta": 2946.4, "triple_zeta": 2920.3, "quadruple_zeta": 2917.7}, "triple_over_quadruple_in_%": 0.1}, {"distance_Å": 0.8, "r²SCAN_eV": {"double_zeta": 240.6, "triple_zeta": 238.5, "quadruple_zeta": 238.0}, "triple_over_quadruple_in_%": 0.2}, {"distance_Å": 1.3, "r²SCAN_eV": {"double_zeta": 26.1, "triple_zeta": 25.79, "quadruple_zeta": 25.74}, "triple_over_quadruple_in_%": 0.2}, {"distance_Å": 1.6, "r²SCAN_eV": {"double_zeta": 3.309, "triple_zeta": 3.233, "quadruple_zeta": 3.206}, "triple_over_quadruple_in_%": 0.8}], "against_VASP": {"about": "How close VASP's PAW files can come. These are other runs than those above: r²SCAN without spin and with Fermi smearing of 0.3 eV, for the pair and its atoms, so that both codes treat spin and occupations alike. The values are free energies. VASP had its PBE-made files, a cubic box of 11 Å and the stated cutoff. Its error is against PySCF with all electrons, and includes those of its frozen cores, its overlapping spheres, its cutoff and its box, and that of PySCF's basis. The box's reached 3.5% in tests with Cs, at 3 eV. VASP's error is given as a percentage only where the all-electron repulsion is over 3 eV. A null is a run that didn't converge or finish, as VASP's may not where its spheres overlap far.", "values": [{"distance_Å": 0.8, "all_electrons_eV": 238.2, "VASP_eV": {"Cl and Se at 400 eV": 253.1, "Cl_h and Se_sv_GW at 900 eV": 226.0}, "error_in_%": {"Cl and Se at 400 eV": 6.3, "Cl_h and Se_sv_GW at 900 eV": -5.1}}, {"distance_Å": 0.9, "all_electrons_eV": 156.9, "VASP_eV": {"Cl and Se at 400 eV": 177.1, "Cl_h and Se_sv_GW at 900 eV": 149.3}, "error_in_%": {"Cl and Se at 400 eV": 12.8, "Cl_h and Se_sv_GW at 900 eV": -4.9}}, {"distance_Å": 1.0, "all_electrons_eV": 103.7, "VASP_eV": {"Cl and Se at 400 eV": 118.5, "Cl_h and Se_sv_GW at 900 eV": 100.2}, "error_in_%": {"Cl and Se at 400 eV": 14.3, "Cl_h and Se_sv_GW at 900 eV": -3.4}}, {"distance_Å": 1.1, "all_electrons_eV": 67.1, "VASP_eV": {"Cl and Se at 400 eV": 75.72, "Cl_h and Se_sv_GW at 900 eV": 66.18}, "error_in_%": {"Cl and Se at 400 eV": 12.8, "Cl_h and Se_sv_GW at 900 eV": -1.4}}, {"distance_Å": 1.2, "all_electrons_eV": 42.14, "VASP_eV": {"Cl and Se at 400 eV": 46.4, "Cl_h and Se_sv_GW at 900 eV": 42.12}, "error_in_%": {"Cl and Se at 400 eV": 10.1, "Cl_h and Se_sv_GW at 900 eV": 0.0}}, {"distance_Å": 1.3, "all_electrons_eV": 25.44, "VASP_eV": {"Cl and Se at 400 eV": 27.24, "Cl_h and Se_sv_GW at 900 eV": 25.5}, "error_in_%": {"Cl and Se at 400 eV": 7.0, "Cl_h and Se_sv_GW at 900 eV": 0.2}}, {"distance_Å": 1.4, "all_electrons_eV": 14.48, "VASP_eV": {"Cl and Se at 400 eV": 15.1, "Cl_h and Se_sv_GW at 900 eV": 14.44}, "error_in_%": {"Cl and Se at 400 eV": 4.3, "Cl_h and Se_sv_GW at 900 eV": -0.3}}, {"distance_Å": 1.5, "all_electrons_eV": 7.392, "VASP_eV": {"Cl and Se at 400 eV": 7.551, "Cl_h and Se_sv_GW at 900 eV": 7.313}, "error_in_%": {"Cl and Se at 400 eV": 2.2, "Cl_h and Se_sv_GW at 900 eV": -1.1}}, {"distance_Å": 1.6, "all_electrons_eV": 2.877, "VASP_eV": {"Cl and Se at 400 eV": 2.886, "Cl_h and Se_sv_GW at 900 eV": 2.807}}, {"distance_Å": 1.8, "all_electrons_eV": -1.63, "VASP_eV": {"Cl and Se at 400 eV": -1.676, "Cl_h and Se_sv_GW at 900 eV": -1.675}}, {"distance_Å": 2.0, "all_electrons_eV": -3.056, "VASP_eV": {"Cl and Se at 400 eV": -3.097, "Cl_h and Se_sv_GW at 900 eV": -3.087}}]}, "run_times": ["a free atom's levels in PySCF, in r²SCAN and then Hartree–Fock, to choose its frozen core, 2 runs (1 atoms): 2 to 7 s each on 16 vCPUs (AMD EPYC).", "all-electron runs of a free atom in PySCF: a search of its configurations in r²SCAN, and then LDA, PBE0, ωB97M-V, Hartree–Fock, MP2 and CCSD(T), 2 runs (1 atoms): 6 to 25 s each on 16 vCPUs (AMD EPYC).", "all-electron runs of the pair at each distance in PySCF: a search of its configurations in r²SCAN, and then LDA, PBE0, ωB97M-V, Hartree–Fock, MP2 and CCSD(T) (2 atoms): 1,015 s on 32 vCPUs (Intel Xeon).", "a search of the pair's configurations, in all-electron Hartree–Fock in PySCF (2 atoms): 157 s on 16 vCPUs (Intel Xeon).", "all-electron r²SCAN single points without spin in PySCF, of the pair and its atoms (2 atoms): 58 s on 16 vCPUs (Intel Xeon)."]}